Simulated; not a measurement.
{"formula": "TlInTe2", "space_group": "I4/mcm", "property": "the gap in a hybrid made for molecules, with unscreened exchange at long range", "method": {"name": "a long-range corrected hybrid, starting from the crystal as relaxed in r²SCAN+rVV10", "program": "dft", "settings": {"hybrid": "CAM-B3LYP"}, "run_in": "CAM-B3LYP", "as_run": ["The DFT code calculated the crystal as relaxed in r²SCAN+rVV10, with no atom moved, in CAM-B3LYP, which has 19% exact exchange at short range and 65% at long range, with parameters fitted to molecules."], "in_general": "CAM-B3LYP (Yanai et al., 2004) and LC-ωPBE (Vydrov and Scuseria, 2006) lack a crystal's screening. Spin–orbit coupling and zero-point motion are left out. Allowing for those, in our tests CAM-B3LYP's gaps were 1 to 3 eV too wide in semiconductors and main-group oxides, and LC-ωPBE's 4 to 5, reaching 5 and 7 with partly filled d shells. CAM-B3LYP was within about 1 eV in alkali halides and alkaline-earth fluorides. The DFT code gives the levels and the moments. Our own scripts find the band edges, taking levels between the k-mesh's points from a like hybrid of shorter range.", "caveats": ["Spin–orbit coupling, which is left out, may narrow this gap. In our tests on 202 insulators with thallium, pooled over methods from PBE and r²SCAN to hybrids and G₀W₀, it took 0.15 eV off the gap in the median, and up to 1.0."]}, "notes": ["The DFT code calculated the crystal as relaxed in r²SCAN+rVV10, with no atom moved, in CAM-B3LYP, which has 19% exact exchange at short range and 65% at long range, with parameters fitted to molecules."], "values": {"band_gap_by_CAM-B3LYP_in_eV": 3.26}, "structure": {"cell": {"a": 8.525, "c": 7.22}, "sites": [["Tl", "4a", 0, 0, 0.25], ["In", "4b", 0, 0.5, 0.25], ["Te", "8h", 0.1803, 0.6803, 0]], "relaxed_in": "r²SCAN+rVV10", "starting_structure": "a measured one from the Crystallography Open Database"}, "notes_on_the_results": {"notes": ["Band gap (CAM-B3LYP): 3.26 eV, indirect, from the zone-boundary point k = (1, 0, 0) to a point near k = (0.5, 0.5, 0.26). The least direct gap is 3.37 eV, at a point near k = (1, 0, 0.11). Spin–orbit coupling, which is left out, may narrow this gap. In our tests on 202 insulators with thallium, pooled over methods from PBE and r²SCAN to hybrids and G₀W₀, it took 0.15 eV off the gap in the median, and up to 1.0. r²SCAN+rVV10's own gap is 0.71 eV, and its least direct gap is 0.93 eV. Here k is in the reciprocal axes of the conventional cell."]}, "run_times": {"this_calculation": ["CAM-B3LYP single point (8 atoms, 4×4×4 k-mesh): 31 s on 16 vCPUs (AMD EPYC).", "The DFT code, double-range-separated hybrid single point with band energies (8 atoms, 4×4×4 k-mesh, bands at 4 k-points): 81 s on 16 vCPUs (Intel Xeon).", "Together these used 30 vCPU-minutes."]}}